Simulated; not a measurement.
{"material": "Mg₃La on AlN(0001)", "family": "contacts to nitride semiconductors", "design": {"semiconductor": "AlN", "face": "(0001)", "contact": "Mg3La"}, "name": "Mg₃La on AlN(0001)", "semiconductor": "AlN", "semiconductor_face": "(0001)", "contact": "Mg3La", "contact_structure": "relaxed from COD 1539226", "contact_space_group": "Fm-3m", "spin": "none, so any magnetic order is left out", "terminating_element": null, "segregated_element": null, "method": "Periodic cells of alternating semiconductor and contact, each with two interfaces and its own orientation of the contact, which takes the strain. The learned potential PET-MAD chose each cell's endings and arrangement. Our DFT code then relaxed all but the semiconductor's middle in r²SCAN (PAW, 480 eV). A barrier joins r²SCAN's Fermi level to the bulk's HSE06 band edges through the electrostatic potential in that middle, with spin–orbit coupling in the valence edge. It is the named face's, and the interface energy is the mean of that face's and the opposite one's. The interface energy is against the bulk semiconductor and the strained contact, whose strain energy is the learned potential's, at the chemical potentials given, which are in the middle of any range that is left free, and against the pure element for any added atoms. That with no reservoir has each cell at the potentials that favour it least, of those that the two crystals allow. A relaxation has settled once its forces are under 0.12 eV/Å and the next step promises under 0.03 eV, or once they are under 0.35 eV/Å and two steps have gained under 0.03 eV.", "check_against_measurements": {"summary": "This method failed its comparison with measurements on such contacts. Against published electron barriers of 13 contacts on GaN and AlN, it was 1.16 eV off (root mean square), though studies of n-type and p-type layers differ by more than that among themselves. Within one study, the difference between two contacts was 1.00 eV off, which is worse than the 0.42 eV of predicting none. AlGaN₂, BN, most compounds and interface energies are unchecked. That comparison came before the search was made to favour stoichiometric faces, and a rerun of most of its cases was still worse than predicting none. The calculated gaps of GaN and AlN are 3.15 and 5.61 eV, against a measured 3.43 (Liu et al., MRS Proceedings) and 6.02 (Physical Review B 82, 075208, 2010). So these values are this method's, and aren't known to be a real contact's.", "properties": {}}, "notes": ["with one cell, the barrier is that of the arrangement found, and another search could give a different one", "on this polar face the barrier is rough, as the potential's slope in the semiconductor's middle is followed in a straight line to the face", "every interface is clean and at 0 K; the search lets the outer 3 to 4 Å of each crystal mix, which for a reactive metal can take up most or all of the contact, as that may be only 11 Å thick", "the search is short and can miss the lowest arrangement, and the barriers have no image lowering or band bending", "the k-mesh is shifted to leave out the zone's centre, so states at a band's very edge aren't sampled; a negative barrier means that the Fermi level lies in the band, and its size is rough", "VASP supplied the band edges' small steps from the k-mesh to the true extrema, and the spin–orbit shift", "in choosing the cells, any more or less N than a stoichiometric face has was priced at whichever end of the semiconductor's range of chemical potentials favours it least", "the search could add or remove outer atoms, so the element that meets the contact needn't be the one that usually ends this face"], "electron_barrier_eV": 2.5, "hole_barrier_eV": 3.11, "hse06_band_gap_eV": 5.61, "interface_energy_J_per_m2": 1.42, "interface_energy_with_no_reservoir_J_per_m2": 1.45, "values_are": "means over the cells", "cells_without_a_result": 0, "barrier_standard_error_eV": 0.27, "barrier_standard_error_is": "from the 0.27 eV by which such a contact's cells usually scatter", "chemical_potentials_against_the_elements_eV": {"Al": -1.63, "N": -1.63, "Mg": -0.1, "La": -0.31}, "cells": [{"contact_face": "(111)", "contact_strains_percent": [1.4, 1.4], "area_angstrom2": 25.1, "formula": "Al27La3Mg10N27", "electron_barrier_eV": 2.5, "hole_barrier_eV": 3.11, "interface_energy_J_per_m2": 1.42, "rough_electron_barrier_at_the_opposite_face_eV": 1.44, "k_mesh": [6, 6, 1], "largest_force_eV_per_angstrom": 0.126, "relaxation_settled": true, "thickest_mixed_layer_angstrom": 0.0, "contact_atoms": 13, "contact_atoms_over_3.6_angstrom_from_the_semiconductors": 8, "structure_from_the_learned_potential": {"lattice_angstrom": [[0.0, 5.38, 0.0], [-4.659, -2.69, 0.0], [0.008, 1.797, 35.946]], "species": ["Mg", "Mg", "La", "Mg", "Mg", "N", "N", "N", "Al", "Al", "Al", "N", "N", "N", "Al", "Al", "Al", "N", "N", "N", "Al", "Al", "Al", "N", "N", "N", "Al", "Al", "Al", "N", "N", "N", "Al", "Al", "Al", "N", "N", "N", "Al", "Al", "Al", "N", "N", "N", "Al", "Al", "Al", "N", "N", "N", "Al", "Al", "Al", "N", "N", "N", "Al", "Al", "Al", "Mg", "Mg", "La", "Mg", "Mg", "Mg", "La", "Mg"], "cartesian_positions_angstrom": [[-3.102, 3.577, -15.371], [0.001, 3.586, -14.468], [-1.554, 0.894, -13.075], [-3.103, -1.796, -11.945], [-4.659, 0.895, -11.684], [-3.137, -0.014, -10.372], [-1.549, 2.72, -10.372], [-4.634, 2.667, -10.372], [-3.058, 1.786, -9.658], [-0.028, 1.752, -9.657], [-1.572, -0.855, -9.658], [-3.097, 1.789, -7.8], [-0.007, 1.786, -7.8], [-1.555, -0.889, -7.8], [-3.111, -0.002, -7.159], [-1.552, 2.693, -7.159], [-4.656, 2.685, -7.159], [-3.108, -0.001, -5.289], [0.001, -0.003, -5.289], [-1.552, 2.691, -5.289], [-0.001, 1.792, -4.664], [-1.554, 4.484, -4.664], [-3.105, 1.792, -4.664], [0.0, 1.793, -2.781], [-1.553, 4.483, -2.781], [-3.106, 1.793, -2.781], [-3.106, 0.0, -2.193], [0.0, 0.0, -2.193], [-1.553, 2.69, -2.193], [-3.106, 0.0, -0.294], [0.0, 0.0, -0.294], [-1.553, 2.69, -0.294], [0.0, 1.793, 0.294], [-1.553, 4.483, 0.294], [-3.106, 1.793, 0.294], [0.0, 1.793, 2.193], [-1.553, 4.483, 2.193], [-3.106, 1.793, 2.193], [-3.106, 0.0, 2.781], [0.0, 0.0, 2.781], [-1.553, 2.69, 2.781], [-3.106, 0.0, 4.694], [0.0, 0.0, 4.687], [-1.552, 2.69, 4.692], [-0.001, 1.791, 5.26], [-1.55, 4.485, 5.26], [-3.108, 1.796, 5.26], [-1.547, 4.486, 7.178], [-3.11, 1.798, 7.178], [-0.0, 1.789, 7.179], [-3.105, 0.002, 7.718], [-1.553, 2.692, 7.729], [0.0, 0.001, 7.754], [-3.108, 0.001, 9.633], [-1.555, 2.692, 9.648], [-0.002, 0.0, 9.701], [-4.65, -0.862, 10.252], [-1.591, -0.902, 10.257], [-3.082, 1.767, 10.257], [-4.656, 2.687, 12.392], [-1.549, 2.688, 12.613], [-3.102, -0.004, 13.635], [-4.649, 2.678, 15.244], [-1.54, 2.679, 16.129], [-3.093, -0.006, 17.09], [-4.652, 2.685, 18.354], [-1.542, 2.684, 19.534]]}, "structure_relaxed_in_r2scan": {"lattice_angstrom": [[0.0, 5.38, 0.0], [-4.659, -2.69, 0.0], [0.024, 1.826, 36.073]], "species": ["Mg", "Mg", "La", "Mg", "Mg", "N", "N", "N", "Al", "Al", "Al", "N", "N", "N", "Al", "Al", "Al", "N", "N", "N", "Al", "Al", "Al", "N", "N", "N", "Al", "Al", "Al", "N", "N", "N", "Al", "Al", "Al", "N", "N", "N", "Al", "Al", "Al", "N", "N", "N", "Al", "Al", "Al", "N", "N", "N", "Al", "Al", "Al", "N", "N", "N", "Al", "Al", "Al", "Mg", "Mg", "La", "Mg", "Mg", "Mg", "La", "Mg"], "cartesian_positions_angstrom": [[-3.108, 3.577, -15.464], [0.0, 3.576, -14.474], [-1.552, 0.89, -13.233], [-3.1, -1.79, -12.026], [-4.659, 0.894, -11.688], [-3.145, -0.006, -10.294], [-1.539, 2.727, -10.297], [-4.632, 2.659, -10.297], [-3.058, 1.792, -9.65], [-0.025, 1.752, -9.649], [-1.575, -0.854, -9.65], [-3.099, 1.794, -7.759], [-0.004, 1.787, -7.759], [-1.556, -0.89, -7.759], [-3.109, 0.0, -7.168], [-1.551, 2.693, -7.167], [-4.657, 2.687, -7.167], [-3.107, -0.0, -5.273], [0.001, -0.001, -5.272], [-1.552, 2.691, -5.272], [-0.0, 1.793, -4.677], [-1.553, 4.484, -4.677], [-3.105, 1.793, -4.677], [0.0, 1.793, -2.781], [-1.553, 4.483, -2.781], [-3.106, 1.793, -2.781], [-3.106, 0.0, -2.193], [0.0, 0.0, -2.193], [-1.553, 2.69, -2.193], [-3.106, 0.0, -0.294], [0.0, 0.0, -0.294], [-1.553, 2.69, -0.294], [0.0, 1.793, 0.294], [-1.553, 4.483, 0.294], [-3.106, 1.793, 0.294], [0.0, 1.793, 2.193], [-1.553, 4.483, 2.193], [-3.106, 1.793, 2.193], [-3.106, 0.0, 2.781], [0.0, 0.0, 2.781], [-1.553, 2.69, 2.781], [-3.106, -0.0, 4.681], [0.0, -0.0, 4.673], [-1.553, 2.69, 4.678], [-0.002, 1.79, 5.273], [-1.549, 4.483, 5.273], [-3.108, 1.796, 5.274], [-1.546, 4.483, 7.17], [-3.11, 1.799, 7.17], [-0.003, 1.786, 7.169], [-3.106, -0.001, 7.743], [-1.552, 2.69, 7.763], [-0.001, 0.0, 7.788], [-3.106, -0.0, 9.623], [-1.554, 2.688, 9.659], [-0.002, 0.001, 9.711], [-4.639, -0.855, 10.3], [-1.6, -0.902, 10.296], [-3.083, 1.757, 10.288], [-4.666, 2.675, 12.453], [-1.553, 2.68, 12.699], [-3.113, -0.021, 13.792], [-4.666, 2.67, 15.344], [-1.542, 2.698, 16.187], [-3.082, 0.029, 17.218], [-4.638, 2.714, 18.505], [-1.54, 2.702, 19.559]]}}], "run_times": ["structure search with the learned potential PET-MAD (67 atoms): 318 s on 16 vCPUs (AMD EPYC).", "r²SCAN relaxation in our DFT code (67 atoms): 212 s on 16 vCPUs (Intel Xeon).", "r²SCAN single point in our DFT code (67 atoms): 59 s on 16 vCPUs (AMD EPYC)."]}